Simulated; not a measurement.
{"formula": "Na3UNp2S6", "space_group": "C2/m", "property": "magnetic ground state among collinear orders", "method": {"name": "r²SCAN", "program": "dft", "known_error": "On compounds of Ce, Yb and the actinides in our tests, it told rightly whether a magnet has a net moment or is an antiferromagnet in 29 of 41, and gave moments to 30 of 43 that have no magnetic order."}, "notes": ["The moments are spins alone, and a site's is that within a sphere whose radius is about 0.4 of its atom's shortest bond.", "A label such as S1 counts that element's sites, in the structure's order.", "The values with spin–orbit coupling rest on a further run, with no atom moved and the spins started along c. All the others leave it out. A small change in an actinide's spin doesn't show that the coupling matters little.", "A partly filled 5f shell has several states in r²SCAN, and a calculation can end in one that is up to 0.1 eV per atom above the lowest, with another gap and another ranking of the magnetic orders.", "The moments on uranium and neptunium are the spins alone, without the orbital moment, which opposes the spin and is usually as large or larger. The real moments on uranium and neptunium, and their order, may be quite different, or they may vanish.", "The fillings of the 5f orbitals in these states weren't compared, so some of the difference between them may not be a coupling of the spins.", "r²SCAN puts the filled 5f levels of uranium and neptunium too high and the empty ones too low, so the real gap may be much wider than r²SCAN's.", "The ground state's two gaps alone don't show whether spin–orbit coupling has inverted the bands.", "With spin–orbit coupling a gap in r²SCAN is usually too narrow, unless the bands are inverted, so it needn't be nearer the real one than the gap without."], "caution": "Some of these results are doubtful; see the notes after them.", "values": {"magnetic_order": "antiferromagnetic", "kind_of_order_is_decided_in_this_method": true, "net_moment_μB_per_formula_unit": 0.0, "site_moments_μB": {"U": [2.52, -2.52], "Np": [3.66, -3.66], "S1": [0.04, -0.04]}, "with_spin_orbit": {"sizes_of_spin_moments_μB": {"U": 2.36, "Np": 3.5}}, "without_it_on_the_same_k_points": {"sizes_of_spin_moments_μB": {"U": 2.52, "Np": 3.66}}, "list_of_orders": [{"order": "the ground state's order (spins opposed in none of the Np–U pairs at 4.08 Å, 2/3 of the Np–Np pairs at 4.08 Å, all of the Np–U pairs at 4.10 Å, all at 7.03 Å, half of the Np–Np pairs at 7.03 Å and none at 7.05 Å)", "energy_meV_per_magnetic_atom": -104}, {"order": "spins opposed in none of the Np–U pairs at 4.08 Å, 2/3 of the Np–Np pairs at 4.08 Å, all of the Np–U pairs at 4.10 Å, none at 7.03 Å, half of the Np–Np pairs at 7.03 Å and none at 7.05 Å", "energy_meV_per_magnetic_atom": -104}, {"order": "spins opposed in half of the Np–U pairs at 4.08 Å, 2/3 of the Np–Np pairs at 4.08 Å, none of the Np–U pairs at 4.10 Å, half at 7.03 Å, 3/4 of the Np–Np pairs at 7.03 Å and all at 7.05 Å", "energy_meV_per_magnetic_atom": -103}, {"order": "spins opposed in all of the Np–U pairs at 4.08 Å, 2/3 of the Np–Np pairs at 4.08 Å, none of the Np–U pairs at 4.10 Å, none at 7.03 Å, half of the Np–Np pairs at 7.03 Å and none at 7.05 Å", "energy_meV_per_magnetic_atom": -97}, {"order": "parallel spins", "energy_meV_per_magnetic_atom": 0}, {"order": "Np opposed to U (spins opposed in all of the Np–U pairs at 4.08 Å, none of the Np–Np pairs at 4.08 Å, all of the Np–U pairs at 4.10 Å, all at 7.03 Å, none of the Np–Np pairs at 7.03 Å and none at 7.05 Å)", "energy_meV_per_magnetic_atom": 41}]}, "structure": {"cell": {"a": 7.085, "b": 12.294, "c": 7.045, "beta": 109.52}, "sites": [["Na", "2a", 0, 0, 0], ["Na", "4g", 0, 0.3329, 0], ["U", "2d", 0, 0.5, 0.5], ["Np", "4h", 0, 0.1666, 0.5], ["S", "4i", 0.2463, 0, 0.7333], ["S", "8j", 0.244, 0.3335, 0.7342]], "relaxed_in": "r²SCAN", "starting_structure": "a calculated one from the Alexandria database"}, "ground_state": {"method": "r²SCAN", "program": "dft", "energy_above_hull_meV_per_atom": 1}, "notes_on_the_results": {"notes": ["By their coarse meshes of k-points, the list's energies can be several meV off.", "Spins are opposed in 2/3 of the Np–Np pairs at 4.09 Å and in 1/3 of the Np–U pairs at 4.09 Å.", "This is the lowest state found from 14 collinear starts. The list's distances and energies, per U or Np atom, are from rougher runs with fewer k-points, on the structure relaxed from parallel spins. With the two compared states relaxed and with the full k-points, this state lies 106 meV per U or Np atom below parallel spins. The list leaves out further states, from −103 up. In the list, the state at 0 is a metal."]}}